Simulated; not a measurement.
{"formula": "TiC2N6H12F6", "space_group": "C2/m", "property": "electric field gradients and quadrupole couplings", "method": {"name": "r²SCAN+rVV10", "program": "dft", "known_error": "In our tests on 74 crystals, 83 quadrupole couplings of various elements lay typically 10% from the measured ones, and within 25% four times in five, though small ones can be far off."}, "notes": ["The gradients are for atoms at rest. Vzz is the tensor's principal value of largest size. A coupling is the size of eQVzz/h, for the isotope's tabulated quadrupole moment Q (Stone, IAEA, INDC(NDS)-0833, 2021). A site's number counts its element's sites in the structure's order.", "Our tests had no ²H, and no ¹⁴N in a molecule. Where water or a CH₃, NH₃ or NH₄ group turns, a measured coupling is an average, and can be far smaller.", "The remaining notes are on the crystal's structure and ground state.", "In a crystal of molecules, the gap in r²SCAN+rVV10 was typically 35 to 45% narrower than by G₀W₀ in our tests."], "values": {"sites": {"Ti": {"Vzz_1e21_V_per_m2": 0.47, "asymmetry": 0.7, "isotope": "49Ti", "quadrupole_coupling_size_MHz": 2.81, "highest_NQR_line_MHz": 0.572}, "C": {"Vzz_1e21_V_per_m2": 2.73, "asymmetry": 0.01}, "N1": {"Vzz_1e21_V_per_m2": -8.23, "asymmetry": 0.37, "Vzz_axis": "at 87° to the line to its nearest atom, an H", "isotope": "14N", "quadrupole_coupling_size_MHz": 4.07, "highest_NQR_line_MHz": 3.43}, "N2": {"Vzz_1e21_V_per_m2": -8.37, "asymmetry": 0.35, "Vzz_axis": "at 86° to the line to its nearest atom, an H", "isotope": "14N", "quadrupole_coupling_size_MHz": 4.14, "highest_NQR_line_MHz": 3.47}, "H1": {"Vzz_1e21_V_per_m2": 3.32, "asymmetry": 0.2, "isotope": "2H", "quadrupole_coupling_size_MHz": 0.229, "highest_NQR_line_MHz": 0.183}, "H2": {"Vzz_1e21_V_per_m2": 3.35, "asymmetry": 0.21, "isotope": "2H", "quadrupole_coupling_size_MHz": 0.232, "highest_NQR_line_MHz": 0.186}, "H3": {"Vzz_1e21_V_per_m2": 3.35, "asymmetry": 0.2, "isotope": "2H", "quadrupole_coupling_size_MHz": 0.231, "highest_NQR_line_MHz": 0.185}, "F1": {"Vzz_1e21_V_per_m2": 4.18, "asymmetry": 0.64}, "F2": {"Vzz_1e21_V_per_m2": 4.01, "asymmetry": 0.65}}}, "structure": {"cell": {"a": 12.844, "b": 7.343, "c": 5.889, "beta": 114.96}, "sites": [["Ti", "2a", 0, 0, 0], ["C", "4i", 0.2736, 0, 0.7251], ["N", "4i", 0.3775, 0, 0.7266], ["N", "8j", 0.2211, 0.157, 0.7208], ["H", "8j", 0.0796, 0.3816, 0.2591], ["H", "8j", 0.1438, 0.1587, 0.7284], ["H", "8j", 0.2363, 0.2235, 0.2577], ["F", "4i", 0.1601, 0, 0.175], ["F", "8j", 0.0126, 0.1808, 0.7887]], "relaxed_in": "r²SCAN+rVV10", "starting_structure": "a calculated one from the Materials Project"}, "ground_state": {"method": "r²SCAN+rVV10", "program": "dft", "energy_above_hull_meV_per_atom": 2, "magnetic_order": "none"}, "notes_on_the_results": {"notes": ["By Löwdin's projections, N1's p orbital along the axis of Vzz holds 1.69 electrons, and the two across it 1.29 each on average; N2's p orbital along the axis of Vzz holds 1.68 electrons, and the two across it 1.29 each on average. These counts move charge from anions to cations, so they compare only between sites with like neighbours, and to about 0.03 electron. In our tests such counts followed large changes of a gradient, but not always those of about 10%.", "The remaining notes are on the crystal's structure and ground state.", "The crystal's relaxation began in space group Cm with 27 atoms in the primitive cell, and ended within 0.03 Å of the higher symmetry of space group C2/m."]}, "run_times": {"this_property": ["r²SCAN+rVV10 single point with electric field gradients (27 atoms, 150 k-points): 13 s on 16 vCPUs (AMD EPYC).", "r²SCAN+rVV10 single point (27 atoms, 150 k-points): 19 s on 16 vCPUs (AMD EPYC).", "Together these used 8.5 vCPU-minutes."]}}